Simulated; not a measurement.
{"formula": "PbS", "space_group": "Cmcm", "property": "large polarons", "method": {"name": "r²SCAN+rVV10, by Fröhlich's model and Feynman's solution of it, from the band masses, the Born charges and the vibrations at Γ, with the response to a field in r²SCAN", "program": "dft", "known_error": "In our tests on six simple semiconductors and halides, the electrons' coupling lay within 20% of the value that follows from measurements in five (listed by Devreese, arXiv:cond-mat/0004497) and was half of it in CuCl (whose measured phonon we took from memory), and holes, edges of d or f bands and compounds of Pb, Bi or Po weren't tested."}, "notes": ["Spin–orbit coupling is left out. Where an edge is made of the levels of Pb, other than s levels, it can change that carrier's mass severalfold, and the other values change with the mass.", "Masses are in electron masses, at the polar phonons' energy from each band edge, and α is the Fröhlich coupling. The model leaves out short-range forces, which can trap a carrier whatever its α.", "Here k is in the reciprocal vectors of the cell that is given.", "The remaining notes are on the crystal's structure and ground state.", "Without spin–orbit coupling, the gap in r²SCAN+rVV10 of a compound of Pb, Bi or Po can be far wider than the real one, as it is in PbTe and Bi₂Te₃.", "With spin–orbit coupling a gap in r²SCAN+rVV10 is usually too narrow, so it needn't be nearer the real one than the gap without."], "caution": "Some of these results are doubtful; see the notes after them.", "structure": {"cell": {"a": 4.13, "b": 11.734, "c": 4.258}, "sites": [["Pb", "4c", 0, 0.1276, 0.25], ["S", "4c", 0, 0.3562, 0.25]], "relaxed_in": "r²SCAN+rVV10", "starting_structure": "a calculated one from the Materials Project"}, "values": {"electron_frohlich_coupling": 1.32, "electron_polaron_binding_meV": 35, "electron_polaron_mass_m_e": 0.39, "hole_frohlich_coupling": 1.02, "hole_polaron_binding_meV": 25, "hole_polaron_mass_m_e": 0.29, "mean_longitudinal_polar_phonon_meV": 25}, "ground_state": {"method": "r²SCAN+rVV10", "program": "dft", "energy_above_hull_meV_per_atom": 19, "magnetic_order": "none"}, "notes_on_the_results": {"notes": ["ε∞ is 12.10 and ε₀ is too large to be sure of, and 1/ε∞ − 1/ε₀, as a mean over directions, is 0.0787. The longitudinal polar modes that screen most lie between 15 and 32 meV.", "Electrons, at the zone-boundary point k = (0, 1, 0): the conductivity mass is 0.24, and α uses ⟨√m⟩² = 0.57. Summed over the polar modes, α is 1.32, and with a mean phonon of 26 meV the length √(ħ/2mω) is 16.0 Å. The polaron is bound by 35.4 meV, and its mass is 0.39. With the band's anisotropy, the coupling adds to the polaron's mass, to first order, as α = 2.47 would in a round band. By direction and band, the masses run from about 0.089 to 8.0 or more, so one mass stands for them only roughly. Another valley at a point near k = (0, 1, 0.37), 0.13 eV further from the gap, is left out.", "Holes, at a point near k = (0, 1, 0.37): the conductivity mass is 0.24, and α uses ⟨√m⟩² = 0.27. Summed over the polar modes, α is 1.02, and with a mean phonon of 24 meV the length √(ħ/2mω) is 24.3 Å. The polaron is bound by 24.5 meV, and its mass is 0.29. With the band's anisotropy, the coupling adds to the polaron's mass, to first order, as α = 1.20 would in a round band. By direction and band, the masses run from about 0.15 to 1.3 or more, so one mass stands for them only roughly. Another valley at a point near k = (0, 0.15, 0.46), 0.12 eV further from the gap, is left out.", "Each band within 0.12 eV of an edge is calculated out to 0.4 Å⁻¹ from it, and interpolated smoothly between the calculated directions. The conductivity mass is from the carriers' mean squared speed in those bands, by Boltzmann's weights. Their kT is set to two fifths of the phonons' energy, so that a parabolic band's current would be carried at that energy.", "For the coupling and the range of masses, a band is taken as a parabola in each direction, which understates α and the polaron's mass where it flattens further out. Where it doesn't reach the phonons' energy, the parabola is fitted where it comes nearest to that, and is rough. In the coupling, a split-off band counts by its Boltzmann factor at 300 K, or is left out if it's over 0.04 eV away and flat in some direction. A polaron's mass is the conductivity mass times the factor that Feynman's whole solution gives for the ellipsoid that best fits its band.", "With so narrow a calculated gap, ε∞ and a light band's mass can be far off, and the polarons' values with them.", "The remaining notes are on the crystal's structure and ground state.", "The crystal lies 19 meV per atom above another structure of this formula, a measured one (COD 9013402) in space group Fm-3m."]}, "run_times": {"this_property": ["r²SCAN+rVV10 finite-difference Γ-point phonons with their ground state, 2 runs (4 atoms): 35 s (864 k-points) and 43 s (216 k-points) on 16 vCPUs (AMD EPYC).", "r²SCAN DFPT permittivity and Born charges with their ground state (4 atoms, 216 k-points, 1,120-point k-mesh for the field's response in a reduced basis): 98 s on 4 vCPUs (AMD EPYC).", "r²SCAN+rVV10 single point with band energies, 9 runs (4 atoms, 120 k-points): from 3 s (bands at 12 k-points) to 17 s (bands at 169 k-points) on 4 vCPUs, summing to 49 s.", "Together these used 31 vCPU-minutes."]}}